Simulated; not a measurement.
{"property": "how strain changes a hop's barrier", "host": "bixbyite Sc2O3", "formula": "Sc2O3", "defect": "an interstitial Sn", "symbol": "Sn_i", "method": "Plane-wave PAW DFT, in a supercell of 160 sites with one k-point away from Γ, Gaussian smearing of 0.01 eV and no symmetry, at 0 K and without vibrations, dispersion or spin–orbit coupling. The starts are the lowest form and the highest saddle of the lowest path for long-range travel that a search with elastic bands had found in r²SCAN, without strain and with an older build. r²SCAN relaxed the atoms to 0.005 eV/Å without strain, and to 0.01 at each strain of the series. The saddle, to twice those forces, came from a minimum-mode search that tested its curvature and order once but not its ends, and was mostly followed by relaxations across that mode and our own Newton steps along it. HSE06 and PBEsol each moved the atoms again, without strain. Each method has its own lattice and elastic constants, and its cutoff's middle is 570 eV in r²SCAN, 510 eV in HSE06 and 510 eV in PBEsol. Each relaxed cell was searched for lower electronic states. A strained one starts from the unstrained structure and magnetic order, so another form may come lower under strain. Dipoles come from the stress less the perfect supercell's, averaged over the defect's own symmetry.", "known_error": "This kind missed its check against measurements. The main methods missed five measured migration volumes, all small, by 93% of their mean size on average. Only one was in a host with a gap, germanium, where r²SCAN has the right sign but over twice the size. No saddle's anisotropy was checked. A migration volume can depend on the supercell's size, mostly in oxides and Ge. In r²SCAN a larger supercell changed 13 of 77 migration volumes by over 10% and 0.5 Å³, with a median of 19% among those. Ten of them were among the 32 in oxides, and two among the five in Ge.", "definitions": "Strain and stress are positive in tension. The conventional cell's a lies along x and its b in the plane of x and y, and tensors are listed as xx, yy, zz, yz, xz and xy. The elastic dipole is minus the formation energy's slope in the strain, with the atoms' chemical potentials fixed. The relaxation volume is that energy's slope in the pressure, where 1 Å³ is 6.24 meV/GPa. It's the crystal's change of volume at a fixed number of sites. An atom's listed neighbours are only its nearest, and may leave out bonds that are over about a tenth longer. The barrier is the saddle's energy over the lowest form's, which needn't lie beside it, and leaves out the defect's formation. The migration dipole is the saddle's less the mean over the lowest form's orientations, and a positive migration volume means that pressure raises the barrier. Under biaxial strain the crystal is a film on the named plane with a free face, and under uniaxial stress a bar along the named direction with free sides, both by linear elasticity. Slopes are for the printed orientation under each equivalent plane or direction. The series takes at each sign the one that lowers the energy most, as if the defect could turn, and does so for the form and the saddle separately, so it gives the easiest copy of this hop, which needn't be enough for long-range travel. The barrier's slopes hold only while a strain splits the lowest form's orientations by less than kT.", "notes": ["This charge needn't be the stable one at a given Fermi level.", "The series changes the barrier by more than the margin at which the search met another saddle on this path. No such rival was strained, so at the larger strains this needn't be the barrier to travel.", "At some strains the program doubted the state or energy of the saddle (replaced_spins)."], "host_crystal": {"space_group": "Ia-3", "a_b_c_Å": {"r²SCAN": [9.834, 9.834, 9.834], "HSE06": [9.825, 9.825, 9.825], "PBEsol": [9.788, 9.788, 9.788]}, "volume_per_atom_Å3": {"r²SCAN": 11.89, "HSE06": 11.85, "PBEsol": 11.72}, "bulk_modulus_GPa": {"r²SCAN": 182, "HSE06": 182, "PBEsol": 179}, "elastic_constants_in_r²SCAN_GPa": {"C11": 288, "C12": 129, "C44": 93}, "band_gap_eV": {"r²SCAN": 4.44, "HSE06": 5.71, "PBEsol": 3.86}, "gap_under_pressure_meV_per_GPa": {"r²SCAN": 8.3, "HSE06": 8.1, "PBEsol": 6.1}}, "lowest_form": {"charge": 0, "net_spin_μB": 0, "structure_in_r²SCAN": {"point_group_within_0.1_Å": "3", "in_words": "One Sn lies between the sites, with 3 O at 2.25 Å, 1 Sc at 2.65 Å and 3 Sc at 2.90 Å. One Sc lies between the sites, with 3 O at 2.06 Å, 3 O at 2.52 Å, 1 Sn at 2.65 Å and 3 Sc at 2.85 to 2.86 Å. A site of Sc, which in the perfect crystal has 6 neighbours at a mean 2.12 Å, is empty, with 3 O at 2.30 Å and 3 O at 2.50 Å from its middle. The host's other largest moves are O by 0.40 Å, O by 0.40 Å and O by 0.40 Å.", "nearest_atoms_Å": ["Sc -0.80 -0.81 0.81", "Sn 0.73 0.73 -0.73", "O 1.08 -1.32 1.45", "O -1.32 -1.45 -1.08", "O -1.45 1.08 1.32", "O 1.72 -1.14 -1.51", "O -1.14 1.51 -1.72", "O 1.50 1.72 1.14", "O -0.90 -1.20 3.29", "O -1.20 -3.29 0.90", "O -3.30 -0.90 1.20", "Sc -2.51 0.16 2.88", "Sc 0.16 -2.88 2.51", "Sc -2.88 -2.51 -0.16", "Sc 2.54 0.14 -2.92", "Sc 0.13 2.92 -2.54", "Sc 2.92 2.54 -0.14"]}, "Bader_charges_and_volumes_in_r²SCAN": "Sn +0.48 e and 20.2 Å³; Sc +1.80 e and 9.3 Å³; the perfect host's O -1.40 e and 14.1 Å³; the perfect host's Sc +2.10 e and 8.6 Å³", "elastic_dipole_eV": {"r²SCAN": [23.5, 23.5, 23.5, -2.5, -2.5, 2.5], "HSE06": [23.7, 23.7, 23.7, -2.6, -2.6, 2.6], "PBEsol": [22.4, 22.4, 22.4, -2.3, -2.3, 2.3]}, "relaxation_volume_Å3": {"r²SCAN": 20.7, "HSE06": 20.8, "PBEsol": 20.0}}, "saddle": {"charge": 0, "net_spin_μB": 0, "structure_in_r²SCAN": {"point_group_within_0.1_Å": "2", "in_words": "One Sn has 2 O at 2.04 Å and 1 Sc at 2.65 Å, and lies 0.91 Å from a site of Sc, which in the perfect crystal has 6 neighbours at a mean 2.12 Å. One Sc lies between the sites, with 4 O at 2.01 to 2.11 Å, 2 O at 2.29 Å, 1 Sn at 2.65 Å and 4 Sc at 2.75 to 2.76 Å. The host's other largest moves are O by 0.50 Å, O by 0.50 Å, O by 0.40 Å and O by 0.40 Å.", "nearest_atoms_Å": ["Sc -1.33 0.00 0.00", "Sn 1.33 0.00 0.00", "O -0.89 1.28 -1.48", "O -0.89 -1.28 1.48", "O 2.22 -1.36 1.23", "O 2.22 1.36 -1.23", "O -2.97 1.01 0.88", "O -2.97 -1.01 -0.88", "O -0.65 1.67 1.41", "O -0.65 -1.67 -1.41", "Sc -1.70 -0.38 -2.69", "Sc -1.70 0.38 2.69", "Sc -1.69 -2.74 -0.03", "Sc -1.69 2.74 0.03"]}, "Bader_charges_and_volumes_in_r²SCAN": "Sn +0.44 e and 24.5 Å³; Sc +1.87 e and 8.0 Å³", "elastic_dipole_eV": {"r²SCAN": [34.3, 37.4, 34.1, -2.4, 0.0, 0.0], "HSE06": [34.3, 37.5, 33.9, -2.4, 0.0, 0.0], "PBEsol": [32.8, 36.0, 33.3, -2.2, 0.0, 0.0]}, "relaxation_volume_Å3": {"r²SCAN": 31.0, "HSE06": 30.9, "PBEsol": 30.4}}, "hop": {"largest_moves_between_its_ends": "Sn by (0.0, -0.9, -1.1) Å", "barrier_eV": {"r²SCAN": 2.55, "HSE06": 2.58, "PBEsol": 2.42}, "migration_dipole_eV": {"r²SCAN": [10.8, 13.9, 10.6, -2.4, 0.0, 0.0], "HSE06": [10.6, 13.8, 10.2, -2.4, 0.0, 0.0], "PBEsol": [10.4, 13.6, 10.9, -2.2, 0.0, 0.0]}, "migration_volume_Å3": {"r²SCAN": 10.4, "HSE06": 10.1, "PBEsol": 10.4}, "slopes_of_the_barrier": {"meV_per_%_of_biaxial_strain": {"(0 0 1)": {"r²SCAN": -151, "HSE06": -155, "PBEsol": -139}, "(0 1 0)": {"r²SCAN": -90, "HSE06": -86, "PBEsol": -88}, "(1 0 0)": {"r²SCAN": -147, "HSE06": -147, "PBEsol": -149}}, "meV_per_%_of_strain_under_uniaxial_stress": {"[1 1 0], [1 -1 0]": {"r²SCAN": -58, "HSE06": -59, "PBEsol": -53}, "[1 0 -1], [1 0 1]": {"r²SCAN": -34, "HSE06": -33, "PBEsol": -33}, "[0 1 -1]": {"r²SCAN": -86, "HSE06": -86, "PBEsol": -84}, "[0 1 1]": {"r²SCAN": -26, "HSE06": -26, "PBEsol": -29}}}, "classical_rates_with_an_assumed_prefactor_of_1e13_per_s": {"at_400_°C": {"log10_of_hops_per_s": {"r²SCAN": -6.1, "HSE06": -6.3, "PBEsol": -5.1}, "factor_at_1_GPa_of_pressure": {"r²SCAN": 0.33, "HSE06": 0.34, "PBEsol": 0.33}, "range_of_the_methods_in_decades": 1.2}}}, "agreement_of_the_methods": "Each of the defect's volumes and slopes has 3 methods. Of the 10 that aren't close to zero, they agree on every sign, and their range is a median 4% of the largest size.", "series_in_r²SCAN": {"hydrostatic_pressure": {"volume_change_%": [-1.5, 0.0, 1.5], "pressure_GPa": [2.83, 0.0, -2.64], "lowest_form": {"change_in_formation_energy_meV": [357, 0, -348], "mean_distance_from_Sn_to_its_3_nearest_O_Å": [2.244, 2.254, 2.264]}, "saddle": {"change_in_formation_energy_meV": [537, 0, -521], "mean_distance_from_Sn_to_its_2_nearest_O_Å": [2.029, 2.039, 2.048]}, "barrier_eV": [2.733, 2.553, 2.38]}, "biaxial_strain_on_(0 0 1)_unless_another_is_named": {"strain_%": [-2.0, -1.0, 0.0, 1.0, 2.0], "stress_GPa": [-6.42, -3.11, 0.0, 2.92, 5.64], "volume_change_per_unit_strain": 1.1, "lowest_form": {"change_in_formation_energy_meV": [508, 257, 0, -259, -519], "mean_distance_from_Sn_to_its_3_nearest_O_Å": [2.242, 2.247, 2.254, 2.262, 2.271]}, "saddle": {"plane": ["(0 1 0)", "(0 1 0)", null, "(0 0 1)", "(0 0 1)"], "change_in_formation_energy_meV": [727, 356, 0, -403, -792], "mean_distance_from_Sn_to_its_2_nearest_O_Å": [2.035, 2.036, 2.039, 2.044, 2.049]}, "barrier_eV": [2.773, 2.653, 2.553, 2.409, 2.28]}, "uniaxial_stress_along_[1 1 0]_unless_another_is_named": {"strain_%": [-1.0, 0.0, 1.0], "stress_GPa": [-2.34, 0.0, 2.25], "volume_change_per_unit_strain": 0.42, "lowest_form": {"direction": ["[1 -1 0]", null, "[1 1 0]"], "change_in_formation_energy_meV": [64, 0, -126], "mean_distance_from_Sn_to_its_3_nearest_O_Å": [2.252, 2.254, 2.257]}, "saddle": {"direction": ["[0 1 1]", null, "[0 1 -1]"], "change_in_formation_energy_meV": [119, 0, -202], "mean_distance_from_Sn_to_its_2_nearest_O_Å": [2.037, 2.039, 2.055]}, "barrier_eV": [2.609, 2.553, 2.478]}}, "run_times": ["r²SCAN relaxation and search for lower states of the perfect supercell, in the DFT code (160 atoms): 311 s on 8 vCPUs (AMD EPYC).", "r²SCAN relaxation and search for lower states, in the DFT code (161 atoms): 465 s on 8 vCPUs (AMD EPYC 9755).", "r²SCAN relaxations and searches for lower states under strain of the perfect supercell, in the DFT code, 7 runs (160 atoms): 413 to 1,122 s each on 8 vCPUs (AMD EPYC).", "r²SCAN relaxations and searches for lower states under strain, in the DFT code (161 atoms): 3,485 s on 8 vCPUs (AMD EPYC 9755).", "r²SCAN saddle search and search for lower states, in the DFT code (161 atoms): 4,715 s on 8 vCPUs (AMD EPYC 9755).", "r²SCAN saddle searches and searches for lower states under strain, in the DFT code (161 atoms): 18,455 s on 8 vCPUs (AMD EPYC 9755).", "HSE06 relaxation and search for lower states of the perfect supercell, in the DFT code (160 atoms): 33 s on one H200.", "HSE06 relaxation and search for lower states, in the DFT code (161 atoms): 39 s on one H100.", "HSE06 saddle search and search for lower states, in the DFT code (161 atoms): 156 s on one H100.", "PBEsol relaxation and search for lower states of the perfect supercell, in the DFT code (160 atoms): 114 s on 8 vCPUs (AMD EPYC).", "PBEsol relaxation and search for lower states, in the DFT code (161 atoms): 205 s on 8 vCPUs (AMD EPYC 9755).", "PBEsol saddle search and search for lower states, in the DFT code (161 atoms): 451 s on 8 vCPUs (AMD EPYC 9755)."]}